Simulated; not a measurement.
{"material": "β-Al₀.₂₅In₀.₂₅Ga₁.₅O₃/β-Al₀.₂₅Ga₁.₇₅O₃ on β-Ga₂O₃(−201)", "family": "junctions of β-Ga₂O₃'s alloys", "design": {"substrate": "beta-Ga2O3", "face": "-201", "first": "beta-Al0.25In0.25Ga1.5O3", "second": "beta-Al0.25Ga1.75O3"}, "junction": "β-Al₀.₂₅In₀.₂₅Ga₁.₅O₃/β-Al₀.₂₅Ga₁.₇₅O₃ on β-Ga₂O₃(−201)", "structure": "β-gallia", "substrate": "β-Ga₂O₃", "face": "(−201)", "method": {"program": "dft", "version": "0.2.0 for most permittivities and relaxations of superlattices", "settings": "PAW at 520 eV. Each layer is relaxed in r²SCAN as a strained bulk crystal. Its band edges are those of a dielectric-dependent hybrid, which is PBE0 with its share of exact exchange set once to the inverse of the layer's electronic permittivity in r²SCAN. r²SCAN adds the shifts from a finer k-mesh and from spin–orbit coupling. The potentials at the atoms of an r²SCAN superlattice line up the two layers, whose middles are held while the interfaces relax, and the barriers are the mean of its two interfaces'."}, "check_against_measurements": {"summary": "The barrier for electrons was compared with 10 measured junctions of β-(Al,Ga)₂O₃ on β-Ga₂O₃ (Bhuiyan et al., 2020, 2021 and 2023; Wakabayashi et al., 2018), each a valence offset from photoemission plus measured gaps, with up to 52% Al, which was rounded to eighths. Its mean error was 0.07 eV in a value and 0.12 eV in a change between two junctions, but nine of the ten come from one laboratory and are uncertain by 0.15 to 0.2 eV, and four are on (100), which isn't offered here since its calculated value depends by up to 0.2 eV on where the alloy's cell is cut. The barrier for holes, on which the type of alignment rests, failed its check, and the face's effect, alloys with In or more Al, other substrates and the gaps are unchecked.", "properties": {"barrier for electrons": {"bar": "met", "least_change_taken_as_resolved": "0.2 eV"}}, "failed": {"barrier for holes": "an error in a change of 0.133 eV, against a bar of 0.06 and 0.125 for predicting no change"}}, "warnings": "An alloy is one small ordered cell, the interfaces are undoped, and the atoms don't vibrate. Whether a layer could be grown, or would relax its strain, separate or take another structure, is untested.", "definitions": "The barrier for electrons is the second layer's conduction edge less the first's, and that for holes is the first's valence edge less the second's. Of the four methods, the last is the result, and the only one that the check against measurements speaks of. The substrate only sets the lattice in the plane. Strain is positive under tension, against a lattice that in an alloy is interpolated linearly between calculated ones.", "barriers_from_the_first_layer_into_the_second_eV": {"r²SCAN": {"electrons": 0.071, "holes": 0.093}, "HSE06": {"electrons": 0.086, "holes": 0.096}, "dielectric-dependent hybrid": {"electrons": 0.091, "holes": 0.104}, "that hybrid with spin–orbit coupling": {"electrons": 0.091, "holes": 0.104}}, "calculated_alignment": "between straddling and staggered, as one barrier is under 0.1 eV", "layers": [{"material": "β-Al₀.₂₅In₀.₂₅Ga₁.₅O₃", "is_an_ordered_model_of_an_alloy": true, "strains_along_the_cell_vectors_in_the_plane_percent": [-1.28, -1.01], "principal_strains_in_the_plane_percent": [-1.28, -1.01], "strain_along_the_growth_percent": 1.0, "mean_bonds_A": {"In–O": 2.131, "Al–O": 1.944, "Ga–O": 2.0, "Ga–O in tetrahedra": 1.842}, "electronic_permittivity_r2scan": 3.69, "share_of_exact_exchange": 0.271, "orbitals_of_the_edges_r2scan": {"valence": {"O 2p": 0.982, "Ga 4p": 0.007, "Ga 3d": 0.006}, "conduction": {"O 2s": 0.305, "O 2p": 0.037, "In 5s": 0.121, "Al 3s": 0.037, "Ga 4s": 0.483, "Ga 4p": 0.015}}, "gap_eV": {"r²SCAN": 2.991, "HSE06": 4.112, "dielectric-dependent hybrid": 5.05, "that hybrid with spin–orbit coupling": 5.051}, "structure_before_relaxing_A": {"symbols": ["O", "O", "O", "O", "O", "O", "O", "O", "O", "O", "O", "O", "In", "Al", "Ga", "Ga", "Ga", "Ga", "Ga", "Ga"], "cell": [[14.736743, 0.0, 0.0], [0.0, 3.039, 0.0], [3.472032, 0.0, 4.743483]], "positions": [[3.302887, 0.0, 1.029336], [10.671259, 1.5195, 1.029336], [13.069028, 0.0, 1.043566], [5.700656, 1.5195, 1.043566], [8.229513, 0.0, 1.257023], [15.597885, 1.5195, 1.257023], [9.979262, 0.0, 3.48646], [2.61089, 1.5195, 3.48646], [5.139747, 0.0, 3.699917], [12.508119, 1.5195, 3.699917], [14.905888, 0.0, 3.714148], [7.537516, 1.5195, 3.714148], [5.031325, 0.0, 0.028461], [12.399697, 1.5195, 0.028461], [13.17745, 0.0, 4.715023], [5.809078, 1.5195, 4.715023], [14.747169, 0.0, 1.826241], [7.378797, 1.5195, 1.826241], [3.461606, 0.0, 2.917242], [10.829978, 1.5195, 2.917242]]}, "structure_after_relaxing_A": {"symbols": ["O", "O", "O", "O", "O", "O", "O", "O", "O", "O", "O", "O", "In", "Al", "Ga", "Ga", "Ga", "Ga", "Ga", "Ga"], "cell": [[14.736743, 0.0, 0.0], [0.0, 3.039, 0.0], [3.438951, 0.0, 4.758218]], "positions": [[3.142966, 0.0, 1.082797], [10.761556, 1.5195, 0.967357], [13.022119, 0.0, 0.982938], [5.770887, 1.5195, 1.218774], [8.31709, 0.0, 1.245027], [15.487959, 1.5195, 1.294077], [10.131412, 0.0, 3.400973], [2.50077, 1.5195, 3.550565], [4.975106, 0.0, 3.77176], [12.589579, 1.5195, 3.683745], [14.933724, 0.0, 3.734277], [7.403017, 1.5195, 3.688176], [5.056869, 0.0, 0.00844], [12.40517, 1.5195, -0.012486], [13.216237, 0.0, 4.727963], [5.628501, 1.5195, 4.768727], [14.64054, 0.0, 1.871549], [7.462175, 1.5195, 1.839308], [3.332753, 0.0, 2.942652], [10.978513, 1.5195, 2.815558]]}}, {"material": "β-Al₀.₂₅Ga₁.₇₅O₃", "is_an_ordered_model_of_an_alloy": true, "strains_along_the_cell_vectors_in_the_plane_percent": [0.47, 0.53], "principal_strains_in_the_plane_percent": [0.47, 0.53], "strain_along_the_growth_percent": -0.39, "mean_bonds_A": {"Al–O": 1.949, "Ga–O": 1.999, "Ga–O in tetrahedra": 1.846}, "electronic_permittivity_r2scan": 3.67, "share_of_exact_exchange": 0.272, "orbitals_of_the_edges_r2scan": {"valence": {"O 2p": 0.984, "Ga 3d": 0.011}, "conduction": {"O 2s": 0.313, "O 2p": 0.026, "Al 3s": 0.04, "Ga 4s": 0.609, "Ga 4p": 0.011}}, "gap_eV": {"r²SCAN": 3.155, "HSE06": 4.294, "dielectric-dependent hybrid": 5.246, "that hybrid with spin–orbit coupling": 5.247}, "structure_before_relaxing_A": {"symbols": ["O", "O", "O", "O", "O", "O", "O", "O", "O", "O", "O", "O", "Al", "Ga", "Ga", "Ga", "Ga", "Ga", "Ga", "Ga"], "cell": [[14.736743, 0.0, 0.0], [0.0, 3.039, 0.0], [3.402257, 0.0, 4.657351]], "positions": [[3.287746, 0.0, 1.010645], [10.656118, 1.5195, 1.010645], [13.053677, 0.0, 1.024617], [5.685306, 1.5195, 1.024617], [8.211023, 0.0, 1.234198], [15.579395, 1.5195, 1.234198], [9.927978, 0.0, 3.423153], [2.559606, 1.5195, 3.423153], [5.085323, 0.0, 3.632734], [12.453695, 1.5195, 3.632734], [14.851254, 0.0, 3.646706], [7.482883, 1.5195, 3.646706], [5.030906, 0.0, 0.027944], [12.399278, 1.5195, 0.027944], [13.108094, 0.0, 4.629407], [5.739723, 1.5195, 4.629407], [14.720306, 0.0, 1.79308], [7.351934, 1.5195, 1.79308], [3.418695, 0.0, 2.864271], [10.787067, 1.5195, 2.864271]]}, "structure_after_relaxing_A": {"symbols": ["O", "O", "O", "O", "O", "O", "O", "O", "O", "O", "O", "O", "Al", "Ga", "Ga", "Ga", "Ga", "Ga", "Ga", "Ga"], "cell": [[14.736743, 0.0, 0.0], [0.0, 3.039, 0.0], [3.432962, 0.0, 4.652883]], "positions": [[3.368711, 0.0, 0.991434], [10.654506, 1.5195, 1.024085], [13.08203, 0.0, 1.016661], [5.683119, 1.5195, 0.95898], [8.193188, -0.0, 1.232656], [15.615507, 1.5195, 1.220274], [9.892253, -0.0, 3.465422], [2.59702, 1.5195, 3.422], [5.134823, 0.0, 3.61963], [12.437249, 1.5195, 3.636368], [14.863628, -0.0, 3.646356], [7.541167, 1.5195, 3.656634], [5.032664, 0.0, 0.010195], [12.402279, 1.5195, 0.020639], [13.109894, -0.0, 4.644942], [5.801501, 1.5195, 4.635885], [14.74413, 0.0, 1.785835], [7.320147, 1.5195, 1.794078], [3.464988, 0.0, 2.856293], [10.758251, 1.5195, 2.89046]]}}], "superlattice": {"thicknesses_A": {"β-Al₀.₂₅Ga₁.₇₅O₃": 14.0, "β-Al₀.₂₅In₀.₂₅Ga₁.₅O₃": 14.3}, "atoms_held": [1, 4, 7, 10, 13, 16, 19, 22, 25, 28, 31, 34, 37, 40, 43, 46, 49, 52, 55, 58, 61, 64, 67, 70, 73, 76, 79, 82, 85, 88, 91, 94, 97, 100, 103, 106, 109, 112, 115, 118], "structure_before_relaxing_A": {"symbols": ["O", "O", "O", "O", "O", "O", "O", "O", "O", "O", "O", "O", "O", "O", "O", "O", "O", "O", "O", "O", "O", "O", "O", "O", "O", "O", "O", "O", "O", "O", "O", "O", "O", "O", "O", "O", "Al", "Al", "Al", "Ga", "Ga", "Ga", "Ga", "Ga", "Ga", "Ga", "Ga", "Ga", "Ga", "Ga", "Ga", "Ga", "Ga", "Ga", "Ga", "Ga", "Ga", "Ga", "Ga", "Ga", "O", "O", "O", "O", "O", "O", "O", "O", "O", "O", "O", "O", "O", "O", "O", "O", "O", "O", "O", "O", "O", "O", "O", "O", "O", "O", "O", "O", "O", "O", "O", "O", "O", "O", "O", "O", "In", "In", "In", "Al", "Al", "Al", "Ga", "Ga", "Ga", "Ga", "Ga", "Ga", "Ga", "Ga", "Ga", "Ga", "Ga", "Ga", "Ga", "Ga", "Ga", "Ga", "Ga", "Ga"], "cell": [[14.736743, 0.0, 0.0], [0.0, 3.039, 0.0], [5.878996, 0.0, 28.233303]], "positions": [[3.368711, 0.0, 0.991434], [6.801673, 0.0, 5.644317], [10.234635, 0.0, 10.2972], [10.654506, 1.5195, 1.024085], [14.087468, 1.5195, 5.676968], [2.783687, 1.5195, 10.329851], [13.08203, 0.0, 1.016661], [1.778249, 0.0, 5.669544], [5.211211, 0.0, 10.322427], [5.683119, 1.5195, 0.95898], [9.116081, 1.5195, 5.611863], [12.549043, 1.5195, 10.264746], [8.193188, 0.0, 1.232656], [11.62615, 0.0, 5.885539], [15.059112, 0.0, 10.538422], [0.878764, 1.5195, 1.220274], [4.311726, 1.5195, 5.873157], [7.744688, 1.5195, 10.52604], [9.892253, 0.0, 3.465422], [13.325215, 0.0, 8.118305], [16.758177, 0.0, 12.771188], [2.59702, 1.5195, 3.422], [6.029982, 1.5195, 8.074883], [9.462944, 1.5195, 12.727766], [5.134823, 0.0, 3.61963], [8.567785, 0.0, 8.272513], [12.000747, 0.0, 12.925396], [12.437249, 1.5195, 3.636368], [15.870211, 1.5195, 8.289251], [4.56643, 1.5195, 12.942134], [14.863628, 0.0, 3.646356], [3.559847, 0.0, 8.299239], [6.992809, 0.0, 12.952122], [7.541167, 1.5195, 3.656634], [10.974129, 1.5195, 8.309517], [14.407091, 1.5195, 12.9624], [5.032664, 0.0, 0.010195], [8.465626, 0.0, 4.663078], [11.898588, 0.0, 9.315961], [12.402279, 1.5195, 0.020639], [1.098498, 1.5195, 4.673522], [4.53146, 1.5195, 9.326405], [13.109894, 0.0, 4.644942], [16.542856, 0.0, 9.297825], [5.239075, 0.0, 13.950708], [5.801501, 1.5195, 4.635885], [9.234463, 1.5195, 9.288768], [12.667425, 1.5195, 13.941651], [14.74413, 0.0, 1.785835], [3.440349, 0.0, 6.438718], [6.873311, 0.0, 11.091601], [7.320147, 1.5195, 1.794078], [10.753109, 1.5195, 6.446961], [14.186071, 1.5195, 11.099844], [3.464988, 0.0, 2.856293], [6.89795, 0.0, 7.509176], [10.330912, 0.0, 12.162059], [10.758251, 1.5195, 2.89046], [14.191213, 1.5195, 7.543343], [2.887432, 1.5195, 12.196226], [13.441852, 0.0, 15.041446], [16.880803, 0.0, 19.799664], [5.583011, 0.0, 24.557882], [6.323699, 1.5195, 14.926006], [9.76265, 1.5195, 19.684224], [13.201601, 1.5195, 24.442442], [8.584262, 0.0, 14.941587], [12.023213, 0.0, 19.699805], [15.462164, 0.0, 24.458023], [16.069773, 1.5195, 15.177423], [4.771981, 1.5195, 19.935641], [8.210932, 1.5195, 24.693859], [3.879233, 0.0, 15.203676], [7.318184, 0.0, 19.961894], [10.757135, 0.0, 24.720112], [11.050102, 1.5195, 15.252726], [14.489053, 1.5195, 20.010944], [17.928004, 1.5195, 24.769162], [5.693555, 0.0, 17.359622], [9.132506, 0.0, 22.11784], [12.571457, 0.0, 26.876058], [12.799656, 1.5195, 17.509214], [16.238607, 1.5195, 22.267432], [19.677558, 1.5195, 27.02565], [15.273992, 0.0, 17.730409], [18.712943, 0.0, 22.488627], [7.415151, 0.0, 27.246845], [8.151722, 1.5195, 17.642394], [11.590673, 1.5195, 22.400612], [15.029624, 1.5195, 27.15883], [10.495867, 0.0, 17.692926], [13.934818, 0.0, 22.451144], [17.373769, 0.0, 27.209362], [17.701903, 1.5195, 17.646825], [6.404111, 1.5195, 22.405043], [9.843062, 1.5195, 27.163261], [15.355755, 0.0, 13.967089], [4.057963, 0.0, 18.725307], [7.496914, 0.0, 23.483525], [7.967313, 1.5195, 13.946163], [11.406264, 1.5195, 18.704381], [14.845215, 1.5195, 23.462599], [8.77838, 0.0, 18.686612], [12.217331, 0.0, 23.44483], [15.656282, 0.0, 28.203048], [15.927387, 1.5195, 18.727376], [19.366338, 1.5195, 23.485594], [2.18955, 1.5195, 0.010509], [10.202683, 0.0, 15.830198], [13.641634, 0.0, 20.588416], [17.080585, 0.0, 25.346634], [17.761061, 1.5195, 15.797957], [6.463269, 1.5195, 20.556175], [9.90222, 1.5195, 25.314393], [13.631639, 0.0, 16.901301], [17.07059, 0.0, 21.659519], [5.772798, 0.0, 26.417737], [6.540656, 1.5195, 16.774207], [9.979607, 1.5195, 21.532425], [13.418558, 1.5195, 26.290643]]}, "structure_after_relaxing_A": {"symbols": ["O", "O", "O", "O", "O", "O", "O", "O", "O", "O", "O", "O", "O", "O", "O", "O", "O", "O", "O", "O", "O", "O", "O", "O", "O", "O", "O", "O", "O", "O", "O", "O", "O", "O", "O", "O", "Al", "Al", "Al", "Ga", "Ga", "Ga", "Ga", "Ga", "Ga", "Ga", "Ga", "Ga", "Ga", "Ga", "Ga", "Ga", "Ga", "Ga", "Ga", "Ga", "Ga", "Ga", "Ga", "Ga", "O", "O", "O", "O", "O", "O", "O", "O", "O", "O", "O", "O", "O", "O", "O", "O", "O", "O", "O", "O", "O", "O", "O", "O", "O", "O", "O", "O", "O", "O", "O", "O", "O", "O", "O", "O", "In", "In", "In", "Al", "Al", "Al", "Ga", "Ga", "Ga", "Ga", "Ga", "Ga", "Ga", "Ga", "Ga", "Ga", "Ga", "Ga", "Ga", "Ga", "Ga", "Ga", "Ga", "Ga"], "cell": [[14.736743, 0.0, 0.0], [0.0, 3.039, 0.0], [5.878996, 0.0, 28.233303]], "positions": [[3.374672, 0.0, 0.95154], [6.801673, 0.0, 5.644317], [10.218017, 0.0, 10.306047], [10.633876, 1.5195, 1.010235], [14.087468, 1.5195, 5.676968], [2.805347, 1.5195, 10.285097], [13.058981, 0.0, 1.005085], [1.778249, 0.0, 5.669544], [5.202625, 0.0, 10.340293], [5.706796, 1.5195, 0.924776], [9.116081, 1.5195, 5.611863], [12.527015, 1.5195, 10.244952], [8.193882, 0.0, 1.210731], [11.62615, 0.0, 5.885539], [15.071765, 0.0, 10.564963], [0.876919, 1.5195, 1.218962], [4.311726, 1.5195, 5.873157], [7.731459, 1.5195, 10.512666], [9.887021, 0.0, 3.459655], [13.325215, 0.0, 8.118305], [16.994617, 0.0, 12.690397], [2.599743, 1.5195, 3.413564], [6.029982, 1.5195, 8.074883], [9.391711, 1.5195, 12.750735], [5.124161, 0.0, 3.606646], [8.567785, 0.0, 8.272513], [11.880374, 0.0, 12.989624], [12.426123, 1.5195, 3.635938], [15.870211, 1.5195, 8.289251], [4.72355, 1.5195, 12.93877], [14.857962, 0.0, 3.63916], [3.559847, 0.0, 8.299239], [7.095488, 0.0, 12.961922], [7.53716, 1.5195, 3.649179], [10.974129, 1.5195, 8.309517], [14.211479, 1.5195, 12.914996], [5.054385, 0.0, -0.019912], [8.465626, 0.0, 4.663078], [11.881548, 0.0, 9.30377], [12.375759, 1.5195, -0.002237], [1.098498, 1.5195, 4.673522], [4.538863, 1.5195, 9.300434], [13.109109, 0.0, 4.633067], [16.542856, 0.0, 9.297825], [5.357899, 0.0, 13.962181], [5.792136, 1.5195, 4.619304], [9.234463, 1.5195, 9.288768], [12.507631, 1.5195, 14.018197], [14.730956, 0.0, 1.765528], [3.440349, 0.0, 6.438718], [6.875718, 0.0, 11.10941], [7.330005, 1.5195, 1.782218], [10.753109, 1.5195, 6.446961], [14.155285, 1.5195, 11.0589], [3.454132, 0.0, 2.820736], [6.89795, 0.0, 7.509176], [10.252275, 0.0, 12.17619], [10.751939, 1.5195, 2.87456], [14.191213, 1.5195, 7.543343], [3.092798, 1.5195, 12.11591], [13.43984, 0.0, 15.078389], [16.880803, 0.0, 19.799664], [5.598588, 0.0, 24.548225], [6.351613, 1.5195, 14.944345], [9.76265, 1.5195, 19.684224], [13.182107, 1.5195, 24.491057], [8.6124, 0.0, 14.948822], [12.023213, 0.0, 19.699805], [15.46884, 0.0, 24.438855], [16.057758, 1.5195, 15.186973], [4.771981, 1.5195, 19.935641], [8.235703, 1.5195, 24.714578], [3.889177, 0.0, 15.234002], [7.318184, 0.0, 19.961894], [10.748165, 0.0, 24.699169], [11.052247, 1.5195, 15.261286], [14.489053, 1.5195, 20.010944], [17.938623, 1.5195, 24.781303], [5.704066, 0.0, 17.373347], [9.132506, 0.0, 22.11784], [12.3518, 0.0, 26.966863], [12.800548, 1.5195, 17.519003], [16.238607, 1.5195, 22.267432], [19.742402, 1.5195, 26.997712], [15.285049, 0.0, 17.739821], [18.712943, 0.0, 22.488627], [7.521729, 0.0, 27.195354], [8.167429, 1.5195, 17.643184], [11.590673, 1.5195, 22.400612], [14.88347, 1.5195, 27.168435], [10.503179, 0.0, 17.702408], [13.934818, 0.0, 22.451144], [17.270465, 0.0, 27.200155], [17.701286, 1.5195, 17.652534], [6.404111, 1.5195, 22.405043], [10.021424, 1.5195, 27.209569], [15.329396, 0.0, 13.97943], [4.057963, 0.0, 18.725307], [7.513203, 0.0, 23.494501], [7.998652, 1.5195, 13.968072], [11.406264, 1.5195, 18.704381], [14.842424, 1.5195, 23.483831], [8.780889, 0.0, 18.699109], [12.217331, 0.0, 23.44483], [15.546024, 0.0, 28.198614], [15.936181, 1.5195, 18.740355], [19.366338, 1.5195, 23.485594], [2.345295, 1.5195, -0.068418], [10.21546, 0.0, 15.852659], [13.641634, 0.0, 20.588416], [17.073984, 0.0, 25.329423], [17.751876, 1.5195, 15.803942], [6.463269, 1.5195, 20.556175], [9.933501, 1.5195, 25.350431], [13.642203, 0.0, 16.932763], [17.07059, 0.0, 21.659519], [5.845997, 0.0, 26.402288], [6.548662, 1.5195, 16.794738], [9.979607, 1.5195, 21.532425], [13.229158, 1.5195, 26.372268]]}}, "run_times": ["r²SCAN relaxation of a strained layer in the DFT code (20 atoms): 108 s on 16 vCPUs (Intel Xeon).", "r²SCAN bands and permittivity of a strained layer in the DFT code (20 atoms): 97 s on 16 vCPUs (Intel Xeon).", "r²SCAN, HSE06, dielectric-dependent hybrid and spin–orbit levels of a strained layer in the DFT code (20 atoms): 80 s on 16 vCPUs (Intel Xeon).", "r²SCAN relaxation of a strained layer in the DFT code (20 atoms): 32 s on 16 vCPUs (AMD EPYC).", "r²SCAN bands and permittivity of a strained layer in the DFT code (20 atoms): 239 s on 16 vCPUs (AMD EPYC).", "r²SCAN, HSE06, dielectric-dependent hybrid and spin–orbit levels of a strained layer in the DFT code (20 atoms): 39 s on 16 vCPUs (AMD EPYC).", "r²SCAN relaxation of the superlattice (120 atoms): 67 s on 16 vCPUs (AMD EPYC)."]}